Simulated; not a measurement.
{"formula": "DyFeO3", "space_group": "Pnma", "property": "electronic permittivity and Born charges", "method": {"name": "HSE06 perturbation theory, with the ions held, on the structure from r²SCAN+U (U = 2.5 eV on Fe), in its magnetic order", "program": "our DFT code", "known_error": "In our tests of HSE06 on 15 magnetic insulators, beside four in which it gave no value or didn't finish, the electronic permittivity was typically 6% from the measured one, and no crystal's mean error was much over 10%, except in two compounds of Eu, whose values were 20 and 51% too high, but no tested crystal had 4f in the core."}, "notes": ["The indices and the reflectance, at normal incidence, hold well below the gap and above the vibrations, and the polarisability is by Clausius and Mossotti's relation. A single permittivity is a mean over directions, and the single index and the reflectance follow from the mean electronic permittivity. The principal indices are listed lowest first, and the birefringence is their spread.", "Tensors have x along a and y in the plane of a and b, and a Born tensor is that of the atom at its site's listed position, with a row for each direction of the field. An element's sites are numbered in the structure's order.", "The structure's stability wasn't tested in HSE06.", "The remaining notes are on the crystal's structure and ground state.", "Dy is calculated as trivalent, with its 4f electrons held in the core, so their moment and levels are left out. Its PAW file is pslibrary's, regenerated with an added f projector that was set by agreement with VASP.", "In our tests on oxides, the gap in r²SCAN with a U missed measured ones by 0.5 eV on average, and was about as often too wide as too narrow.", "r²SCAN+U can choose the wrong magnetic order, or give one to a crystal that really has none."], "structure": {"cell": {"a": 5.599, "b": 7.617, "c": 5.272}, "sites": [["Dy", "4c", 0.0696, 0.25, 0.4803], ["Fe", "4a", 0, 0, 0], ["O", "4c", 0.4597, 0.25, 0.6132], ["O", "8d", 0.1956, 0.5581, 0.6928]], "relaxed_in": "r²SCAN+U (U = 2.5 eV on Fe)", "starting_structure": "a measured one from the Crystallography Open Database"}, "values": {"electronic_permittivity": 4.98, "refractive_index": 2.23, "principal_refractive_indices": [2.206, 2.233, 2.258], "birefringence": 0.052, "reflectance_below_the_gap": 0.145, "electronic_polarisability_Å3_per_formula_unit": 7.66, "electronic_permittivity_tensor": [[5.1, 0, 0], [0, 4.87, 0], [0, 0, 4.99]], "born_charges_e": [{"site": "Dy", "mean": 3.84, "tensor": [[3.94, 0, 0.17], [0, 3.6, 0], [0.24, 0, 3.96]]}, {"site": "Fe", "mean": 4.0, "tensor": [[4.11, -0.11, -0.05], [-0.13, 3.96, -0.15], [0.25, 0.27, 3.94]]}, {"site": "O1", "mean": -2.62, "tensor": [[-2.12, 0, -0.41], [0, -3.21, 0], [-0.29, 0, -2.53]]}, {"site": "O2", "mean": -2.61, "tensor": [[-2.96, 0.17, 0.48], [0.18, -2.18, -0.03], [0.48, -0.08, -2.68]]}]}, "measured": ["Measured: size of the birefringence 0.034 (orthorhombic perovskite, at 633 nm)."], "ground_state": {"method": "r²SCAN+U", "program": "our DFT code", "energy_above_hull_meV_per_atom": 0, "magnetic_order_without_4f_moments": "antiferromagnetic"}, "run_times": {"this_property": ["Our DFT code, HSE06 single point (20 atoms, 24 k-points, spin-polarised): 98 s on 16 vCPUs (AMD EPYC).", "Our DFT code, HSE06 DFPT permittivity and Born charges with their ground state (20 atoms, 24 k-points, spin-polarised): 14 min on 32 vCPUs (Intel Xeon).", "Together these used 8.1 vCPU-hours."]}}